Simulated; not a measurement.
{"series": "Ions by the loss of F from WF₃₋ₙClₙ, in the gas", "what_changes": "the number of F ligands that Cl replaces, n", "about": "These values are gathered from the members' own records, and the series may have further members that aren't given here. A pair of members is compared in the methods that have both. The methods disagree on it if two put it in opposite orders, each by more than any stated margin, and it's otherwise too close to tell if one is within that margin. Signs are counted likewise. A percentage is null where the mean size is within the margin. Agreement between methods doesn't show that they're right.", "quantities": [{"quantity": "the threshold at 0 K of dissociative attachment, with the electron on what is lost, in eV", "methods_and_checks": ["A threshold is the least energy that an electron has to bring for the parts at rest, with no barrier or resonance calculated, and a negative one means that the step gives out energy. Single points in PySCF, in a triple-zeta basis with diffuse functions (quadruple zeta for CCSD(T)), on ωB97X-D3(BJ) structures, with a shared spin–orbit shift and, unless the value is vertical, zero-point energy. A member may never have been made. Each ion has the lowest form that any start reached. Other isomers weren't searched for, and may lie lower. Thresholds of attachment aren't checked against measurements."], "members": [{"member": "e⁻ + WF3 → WF2 + F⁻", "note": "The methods disagree on the spin of WF2: the singlet is lower in r²SCAN-D4, by up to 0.13 eV. The relaxed WF2 is taken as the triplet in every method. The methods disagree on the spin of WF2: the quintet is lower in r²SCAN-D4, by up to 0.09 eV. The relaxed WF2 is taken as the triplet in every method. Its own record has more doubts.", "ωB97M-V": 1.77, "PBE0-D3(BJ)": 2.2, "r²SCAN-D4": 2.46, "B2GP-PLYP-D3(BJ)": 1.86, "CCSD(T)": 1.87}, {"member": "e⁻ + WF2Cl → WFCl + F⁻", "note": "The methods disagree on the spin of WFCl: the quintet is lower in PBE0-D3(BJ) and r²SCAN-D4, by up to 0.44 eV. The relaxed WFCl is taken as the triplet in every method. The methods disagree on the spin of WFCl: the singlet is lower in r²SCAN-D4, by up to 0.13 eV. The relaxed WFCl is taken as the triplet in every method.", "ωB97M-V": 2.03, "PBE0-D3(BJ)": 2.45, "r²SCAN-D4": 2.71, "B2GP-PLYP-D3(BJ)": 2.11, "CCSD(T)": 2.12}, {"member": "e⁻ + WFCl2 → WCl2 + F⁻", "note": "The triplet of WCl2 lies too close to its quintet to be sure of its spin.", "ωB97M-V": 2.42, "PBE0-D3(BJ)": 2.4, "r²SCAN-D4": 2.52, "B2GP-PLYP-D3(BJ)": 2.4, "CCSD(T)": 2.34}], "agreement": {"margin": 0.05, "all methods": {"on_each_member's_sign": {"agree": 3, "disagree": 0}, "on_each_pair's_order": {"agree": 2, "disagree": 1}}, "PBE0-D3(BJ) against ωB97M-V": {"on_each_member's_sign": {"agree": 3, "disagree": 0}, "on_each_pair's_order": {"agree": 2, "disagree": 0, "too_close_to_tell": 1}, "mean_difference": 0.277, "mean_absolute_difference_as_percent_of_the_mean_size": 14.0, "mean_absolute_difference_in_changes_between_members_as_percent_of_their_mean_size": 69.2}, "r²SCAN-D4 against ωB97M-V": {"on_each_member's_sign": {"agree": 3, "disagree": 0}, "on_each_pair's_order": {"agree": 2, "disagree": 1}, "mean_difference": 0.49, "mean_absolute_difference_as_percent_of_the_mean_size": 23.6, "mean_absolute_difference_in_changes_between_members_as_percent_of_their_mean_size": 90.8}, "B2GP-PLYP-D3(BJ) against ωB97M-V": {"on_each_member's_sign": {"agree": 3, "disagree": 0}, "on_each_pair's_order": {"agree": 3, "disagree": 0}, "mean_difference": 0.05, "mean_absolute_difference_as_percent_of_the_mean_size": 3.1, "mean_absolute_difference_in_changes_between_members_as_percent_of_their_mean_size": 16.9}, "CCSD(T) against ωB97M-V": {"on_each_member's_sign": {"agree": 3, "disagree": 0}, "on_each_pair's_order": {"agree": 3, "disagree": 0}, "mean_difference": 0.0367, "mean_absolute_difference_as_percent_of_the_mean_size": 4.3, "mean_absolute_difference_in_changes_between_members_as_percent_of_their_mean_size": 27.7}}}, {"quantity": "the threshold at 0 K of dissociative ionisation, in eV", "methods_and_checks": ["A threshold is the least energy that an electron has to bring for the parts at rest, with no barrier or resonance calculated, and a negative one means that the step gives out energy. Single points in PySCF, in a triple-zeta basis with diffuse functions (quadruple zeta for CCSD(T)), on ωB97X-D3(BJ) structures, with a shared spin–orbit shift and, unless the value is vertical, zero-point energy. A member may never have been made. Each ion has the lowest form that any start reached. Other isomers weren't searched for, and may lie lower. The check that follows covers only the members that are marked as within it. On 16 measured thresholds of dissociative ionisation (of halomethanes, three hydrides and three carbonyls), ωB97M-V is off by a mean of 0.25 eV (2.1%), which passes the limit of 3% that was set beforehand, as do its trends."], "members": [{"member": "e⁻ + WF3 → WF2⁺ + F + 2 e⁻", "note": "The doublet of WF3 lies too close to its quartet to be sure of its spin.", "ωB97M-V": 13.86, "PBE0-D3(BJ)": 13.78, "r²SCAN-D4": 13.87, "B2GP-PLYP-D3(BJ)": 13.79, "CCSD(T)": 13.75}, {"member": "e⁻ + WF2Cl → WFCl⁺ + F + 2 e⁻", "ωB97M-V": 13.84, "PBE0-D3(BJ)": 13.72, "r²SCAN-D4": 13.81, "B2GP-PLYP-D3(BJ)": 13.75, "CCSD(T)": 13.73}, {"member": "e⁻ + WFCl2 → WCl2⁺ + F + 2 e⁻", "ωB97M-V": 13.79, "PBE0-D3(BJ)": 13.64, "r²SCAN-D4": 13.73, "B2GP-PLYP-D3(BJ)": 13.67, "CCSD(T)": 13.66}], "agreement": {"margin": 0.05, "all methods": {"on_each_member's_sign": {"agree": 3, "disagree": 0}, "on_each_pair's_order": {"agree": 1, "disagree": 0, "too_close_to_tell": 2}}, "PBE0-D3(BJ) against ωB97M-V": {"on_each_member's_sign": {"agree": 3, "disagree": 0}, "on_each_pair's_order": {"agree": 1, "disagree": 0, "too_close_to_tell": 2}, "mean_difference": -0.117, "mean_absolute_difference_as_percent_of_the_mean_size": 0.8, "mean_absolute_difference_in_changes_between_members_as_percent_of_their_mean_size": null}, "r²SCAN-D4 against ωB97M-V": {"on_each_member's_sign": {"agree": 3, "disagree": 0}, "on_each_pair's_order": {"agree": 1, "disagree": 0, "too_close_to_tell": 2}, "mean_difference": -0.0267, "mean_absolute_difference_as_percent_of_the_mean_size": 0.2, "mean_absolute_difference_in_changes_between_members_as_percent_of_their_mean_size": null}, "B2GP-PLYP-D3(BJ) against ωB97M-V": {"on_each_member's_sign": {"agree": 3, "disagree": 0}, "on_each_pair's_order": {"agree": 1, "disagree": 0, "too_close_to_tell": 2}, "mean_difference": -0.0933, "mean_absolute_difference_as_percent_of_the_mean_size": 0.7, "mean_absolute_difference_in_changes_between_members_as_percent_of_their_mean_size": null}, "CCSD(T) against ωB97M-V": {"on_each_member's_sign": {"agree": 3, "disagree": 0}, "on_each_pair's_order": {"agree": 1, "disagree": 0, "too_close_to_tell": 2}, "mean_difference": -0.117, "mean_absolute_difference_as_percent_of_the_mean_size": 0.8, "mean_absolute_difference_in_changes_between_members_as_percent_of_their_mean_size": null}}}, {"quantity": "the threshold at 0 K of dissociative attachment, with the electron on what remains, in eV", "methods_and_checks": ["A threshold is the least energy that an electron has to bring for the parts at rest, with no barrier or resonance calculated, and a negative one means that the step gives out energy. Single points in PySCF, in a triple-zeta basis with diffuse functions (quadruple zeta for CCSD(T)), on ωB97X-D3(BJ) structures, with a shared spin–orbit shift and, unless the value is vertical, zero-point energy. A member may never have been made. Each ion has the lowest form that any start reached. Other isomers weren't searched for, and may lie lower. Thresholds of attachment aren't checked against measurements."], "members": [{"member": "e⁻ + WF3 → WF2⁻ + F", "note": "The methods disagree on the spin of WF2⁻: the doublet is lower in r²SCAN-D4, by up to 0.04 eV. The relaxed WF2⁻ is taken as the quartet in every method. The doublet of WF3 lies too close to its quartet to be sure of its spin.", "ωB97M-V": 4.16, "PBE0-D3(BJ)": 4.36, "r²SCAN-D4": 4.67, "B2GP-PLYP-D3(BJ)": 4.26, "CCSD(T)": 4.14}, {"member": "e⁻ + WF2Cl → WFCl⁻ + F", "note": "The methods disagree on the spin of WFCl⁻: the sextet is lower in r²SCAN-D4, by up to 0.02 eV. The relaxed WFCl⁻ is taken as the quartet in every method.", "ωB97M-V": 3.82, "PBE0-D3(BJ)": 4.04, "r²SCAN-D4": 4.35, "B2GP-PLYP-D3(BJ)": 3.92, "CCSD(T)": 3.81}, {"member": "e⁻ + WFCl2 → WCl2⁻ + F", "note": "The methods disagree on the spin of WCl2⁻: the sextet is lower in PBE0-D3(BJ) and r²SCAN-D4, by up to 0.41 eV. The relaxed WCl2⁻ is taken as the quartet in every method.", "ωB97M-V": 3.61, "PBE0-D3(BJ)": 3.84, "r²SCAN-D4": 4.16, "B2GP-PLYP-D3(BJ)": 3.72, "CCSD(T)": 3.62}], "agreement": {"margin": 0.05, "all methods": {"on_each_member's_sign": {"agree": 3, "disagree": 0}, "on_each_pair's_order": {"agree": 3, "disagree": 0}}, "PBE0-D3(BJ) against ωB97M-V": {"on_each_member's_sign": {"agree": 3, "disagree": 0}, "on_each_pair's_order": {"agree": 3, "disagree": 0}, "mean_difference": 0.217, "mean_absolute_difference_as_percent_of_the_mean_size": 5.6, "mean_absolute_difference_in_changes_between_members_as_percent_of_their_mean_size": 5.5}, "r²SCAN-D4 against ωB97M-V": {"on_each_member's_sign": {"agree": 3, "disagree": 0}, "on_each_pair's_order": {"agree": 3, "disagree": 0}, "mean_difference": 0.53, "mean_absolute_difference_as_percent_of_the_mean_size": 13.7, "mean_absolute_difference_in_changes_between_members_as_percent_of_their_mean_size": 7.3}, "B2GP-PLYP-D3(BJ) against ωB97M-V": {"on_each_member's_sign": {"agree": 3, "disagree": 0}, "on_each_pair's_order": {"agree": 3, "disagree": 0}, "mean_difference": 0.103, "mean_absolute_difference_as_percent_of_the_mean_size": 2.7, "mean_absolute_difference_in_changes_between_members_as_percent_of_their_mean_size": 1.8}, "CCSD(T) against ωB97M-V": {"on_each_member's_sign": {"agree": 3, "disagree": 0}, "on_each_pair's_order": {"agree": 3, "disagree": 0}, "mean_difference": -0.00667, "mean_absolute_difference_as_percent_of_the_mean_size": 0.3, "mean_absolute_difference_in_changes_between_members_as_percent_of_their_mean_size": 5.5}}}]}